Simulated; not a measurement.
{"formula": "Y3In3Al", "space_group": "C2/m", "property": "magnetic ground state among collinear orders", "method": {"name": "r²SCAN", "program": "dft", "known_error": "On metals with no moment on V to Ni or in an f shell in our tests, it told rightly whether a magnet has a net moment or is an antiferromagnet in 4 of 7, gave moments to 7 of 18 that have no magnetic order, and made weak magnets' moments several times too large. Its competing phases and elements may have used any of our builds. Put on one zero, their energies agreed within 0.13 meV per atom in nine of ten, but about one magnetic run in fifty ended in another state."}, "notes": ["The moments are spins alone, and a site's is that within a sphere whose radius is about 0.4 of its atom's shortest bond.", "A label such as Y1 counts that element's sites, in the structure's order."], "caution": "Some of these results are doubtful; see the notes after them.", "values": {"magnetic_order": "antiferromagnetic", "kind_of_order_is_decided_in_this_method": false, "net_moment_μB_per_formula_unit": 0.0, "site_moments_μB": {"Y1": [0.18, -0.18], "Y2": [0.04, -0.04], "Y3": [0.15, -0.15]}, "list_of_orders": [{"order": "the ground state's order (spins opposed in all of the Y3–Y3 pairs at 7.20 Å)", "energy_meV_per_magnetic_atom": -4.7}, {"order": "parallel spins", "energy_meV_per_magnetic_atom": 0}, {"order": "another order", "energy_meV_per_magnetic_atom": 6.8}, {"order": "no moments", "energy_meV_per_magnetic_atom": 17.7}]}, "structure": {"cell": {"a": 11.316, "b": 4.54, "c": 15.052, "beta": 108.99}, "sites": [["Y", "4i", 0.0219, 0, 0.3787], ["Y", "4i", 0.1037, 0, 0.9232], ["Y", "4i", 0.2356, 0, 0.2283], ["In", "4i", 0.3607, 0, 0.4583], ["In", "4i", 0.3827, 0, 0.9242], ["In", "4i", 0.483, 0, 0.7704], ["Al", "4i", 0.2671, 0, 0.6188]], "relaxed_in": "r²SCAN", "starting_structure": "a calculated one from the Alexandria database"}, "ground_state": {"method": "r²SCAN", "program": "dft", "energy_above_hull_meV_per_atom": 30}, "notes_on_the_results": {"notes": ["By their coarse meshes of k-points, the list's energies can be several meV off.", "The magnetic order is undecided, since the lowest states are too close to rank with confidence. One of them has a net moment of 1.1 μB per formula unit, and the values are for another. Spins are parallel out to 6.10 Å, and opposed in all of the Y3–Y3 pairs at 7.20 Å and in all at 7.35 Å. DFT often gives a metal weak moments that the real one lacks, so this one's may not be real.", "This is the lowest state found from 25 collinear starts. The list's distances and energies, per magnetic atom, are from rougher runs with fewer k-points, on the structure relaxed from parallel spins. With the full k-points, and relaxed only where that promised a gain, this state lies 2.0 meV per magnetic atom below parallel spins. Relaxing this order promised next to no gain, so its structure is the one to which the parallel start relaxed. The atoms that count as magnetic here are 2/3 of the Y."]}}